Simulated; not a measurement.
{"formula": "BiSbTeSe2", "space_group": "R3m", "property": "effective masses", "method": {"name": "r²SCAN+rVV10 without spin–orbit coupling or phonons, as the bare bands' conductivity masses, averaged over each edge's carriers at 300 K", "program": "The DFT code and BoltzTraP2 26.3.1", "known_error": "In our tests on two lead chalcogenides, of whose gaps spin–orbit coupling takes much, masses without it were about four times the measured ones or more."}, "notes": ["A carrier's mass is the harmonic mean over directions.", "The distance to the next band is the least at one k-point, among the states within 0.1 eV of the edge.", "The remaining notes are on the crystal's structure and ground state.", "Without spin–orbit coupling, the gap in r²SCAN+rVV10 of a compound of Pb, Bi or Po can be far wider than the real one, as it is in PbTe and Bi₂Te₃.", "With spin–orbit coupling a gap in r²SCAN+rVV10 is usually too narrow, so it needn't be nearer the real one than the gap without."], "caution": "Some of these results are doubtful; see the notes after them.", "values": {"electron_mass_mₑ": 0.25, "electron_masses_by_direction_mₑ": {"in the ab plane": 0.21, "along c": 0.4}, "electron_density_of_states_mass_mₑ": 0.24, "effective_density_of_conduction_states_at_300_K_per_cm3": 3e+18, "conduction_bottom_at": "Γ", "distance_to_the_next_conduction_band_eV": 0.58, "hole_mass_mₑ": 0.37, "hole_masses_by_direction_mₑ": {"in the ab plane": 0.36, "along c": 0.39}, "hole_density_of_states_mass_mₑ": 0.46, "effective_density_of_valence_states_at_300_K_per_cm3": 7.9e+18, "valence_top_at": "Γ", "distance_to_the_next_valence_band_eV": 1.06}, "structure": {"cell": {"a": 4.174, "c": 29.811}, "sites": [["Bi", "3a", 0, 0, 0], ["Sb", "3a", 0, 0, 0.2084], ["Te", "3a", 0, 0, 0.817], ["Se", "3a", 0, 0, 0.3854], ["Se", "3a", 0, 0, 0.6035]], "relaxed_in": "r²SCAN+rVV10", "starting_structure": "a calculated one, made by putting other elements into a structure from the Materials Project or the Crystallography Open Database and relaxing it with the learned potential PET-OMat"}, "ground_state": {"method": "r²SCAN+rVV10", "program": "dft", "energy_above_hull_meV_per_atom": 0, "magnetic_order": "none"}, "notes_on_the_results": {"notes": ["Spin–orbit coupling, which is left out, takes much of HSE06's gap, so the real masses may be far from these, and even several times lighter.", "Spin–orbit coupling may invert these bands, which would make these masses false."]}, "run_times": {"this_property": ["r²SCAN+rVV10 single point with band energies (5 atoms, 200 k-points, bands at 49 k-points): 38 s on 4 vCPUs (AMD EPYC).", "r²SCAN+rVV10 single point with band energies, 5 runs (5 atoms, 200 k-points): from 8 s (bands at 246 k-points) to 17 s (bands at 259 k-points) on 16 vCPUs (AMD EPYC), summing to 62 s.", "BoltzTraP2, band interpolation and Boltzmann transport (5 atoms, 2 bands, 734 irreducible k-points): 33 s on 4 vCPUs (Intel Xeon).", "Together these used 21 vCPU-minutes."]}}